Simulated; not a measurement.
{"formula": "YMgAg", "space_group": "P-62m", "property": "dilute substitutional solute", "of": {"solute": "Pd"}, "method": {"name": "r²SCAN supercell, relaxed in a fixed cell and corrected for its strain", "program": "dft", "known_error": "In pure non-magnetic metals, plain r²SCAN missed 22 measured heats of solution by 0.13 eV on average and up to 0.5, 32 changes of volume by 0.6 Å³ and up to 3.8, with transition metals' the worst, and 18 bindings with a vacancy by 0.07 eV and up to 0.2, and all three heats at saturation were 0.3 to 0.7 eV too high; no compound was checked."}, "notes": ["One atom of Pd took the place of one of Ag or Mg or Y in a supercell of 54 atoms that repeats every 11.3 Å, and the atoms were relaxed in the fixed cell. Each of four unlike sites was calculated.", "An element's sites are numbered in the order in which the structure lists them."], "structure": {"cell": {"a": 7.633, "c": 4.187}, "sites": [["Y", "3f", 0.4136, 0, 0], ["Mg", "3g", 0.7563, 0, 0.5], ["Ag", "1a", 0, 0, 0], ["Ag", "2d", "1/3", "2/3", 0.5]], "relaxed_in": "r²SCAN", "starting_structure": "a measured one from the Crystallography Open Database"}, "values": {"replaces": "Ag", "site": ["Ag", "2d", "1/3", "2/3", 0.5], "heat_of_solution_from_its_element_eV": -1.84, "chemical_potential_of_the_replaced_atom_for_that_heat_from_its_element_eV": -0.63, "heat_of_solution_at_saturation_eV": 0.0, "change_of_volume_Å3_per_solute_atom": -5.7}, "ground_state": {"method": "r²SCAN", "program": "dft", "energy_above_hull_meV_per_atom": 0, "magnetic_order": "none"}, "notes_on_the_results": {"notes": ["Its heat of solution on Ag2 is −1.84 eV, counted from fcc Pd (space group Fm-3m, ferromagnetic in r²SCAN, unlike the real metal; the moments lower that metal by about 10 meV per Pd atom), so dissolving it gives off heat. That is for the growth of the host that favours the solute most, with a chemical potential, counted from the element at 0 K, of −0.63 eV for Ag, in equilibrium with solid YMg from the Materials Project. The heat would be −1.71 eV on Ag1, −0.84 eV on Mg and 0.58 eV on Y, in the growth that favours each. So those differences needn't be site preferences. The Pd prefers the site of Ag2 to that of Mg by 1.01 eV where the host is grown poorest in Ag, the site of Ag2 to that of Mg by 1.02 eV where it is poorest in Mg, and the site of Ag2 to that of Mg by 0.80 eV where it is poorest in Y. At saturation the heat on Ag2 is 0.00 eV, with chemical potentials, counted from the elements at 0 K, of −1.53 eV for Pd and −0.32 eV for Ag, in equilibrium with solid YMgPd from the Materials Project. With little or no cost even then, it may dissolve far beyond the dilute limit, or form a compound that isn't listed.", "With the Pd on Ag2, relaxing moves the nearest atoms: 3 Mg by under 0.01 Å; 6 Y by 0.10 Å inwards. The Pd stays on the site, and as nearest neighbours has 3 Mg at 2.94 Å and 6 Y at 3.02 Å. By the cell's stress and the host's bulk modulus, each atom of Pd would shrink the crystal by 5.7 Å³, or 24% of a mean atom's volume. The Pd has next to no moment.", "On Ag1 the Pd would change the volume by −4.9 Å³, and has 6 Mg at 2.76 Å and 3 Y at 3.09 Å. On Mg it would change the volume by −10.3 Å³, and has 4 Ag at 2.89 to 2.97 Å, 6 Y at 3.07 to 3.32 Å and 2 Mg at 3.28 Å. On Y it would change the volume by −18.3 Å³, and has 5 Ag at 2.90 to 3.19 Å and 6 Mg at 3.00 to 3.46 Å.", "No site between the atoms was calculated. Each cell was relaxed again after the Pd had been pushed 0.3 Å off its place, so that no symmetry could hold it. That gained no more than 0.02 eV. A lower form may still have been missed. Zero-point motion and the entropy of vibrations are left out."]}, "run_times": {"this_property": ["Choice of a supercell: 4 s on 16 vCPUs (AMD EPYC).", "r²SCAN single point, 3 runs (9 atoms, 750 k-points): 35 to 39 s each on 4 vCPUs (AMD EPYC), summing to 1.8 min.", "r²SCAN single point, 8 runs (54 atoms): from 71 s (3×3×3 k-mesh, spin-polarised) to 3.6 min (5×5×5 k-mesh) on 16 vCPUs (AMD EPYC), summing to 16 min.", "r²SCAN relaxation in a fixed cell, 12 runs (54 atoms, 3×3×3 k-mesh): from 28 s (3 steps) to 2.1 min (6 steps) on 16 vCPUs (AMD EPYC), summing to 16 min.", "Together these used 8.6 vCPU-hours.", "Its runs, timed or not, include those on the perfect crystal, but not any shared ones behind its elements' energies and its competing phases."]}}